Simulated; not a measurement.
{"material": "amorphous Ca₀.₆Al₀.₄O₁.₂ on 4H-SiC", "family": "amorphous insulators on GaN and silicon carbide", "design": {"channel": "4H-SiC", "host": "Ca", "guest": "Al", "share": 0.4, "nitrogen": 0}, "what": "one periodic stack of amorphous Ca₀.₆Al₀.₄O₁.₂ and 4H-SiC(0001), with two interfaces", "formula": "Al20Ca30C120H24O72Si120", "method": "Quenched from the melt with the learned potential PET-MAD, and partly relaxed in r²SCAN with the channel's inner planes held. The barriers use this stack's line-up, HSE06 edges for the channel, and dielectric-dependent PBE0 edges for the vibrating glass. The channel is two mirrored halves, whose backs are capped with hydrogen and face each other across a gap.", "check_against_measurements": {"summary": "Barriers for holes were compared with 18 photoemission values from three groups, mostly of simple oxides on GaN. A change of insulator within one group's values was 0.63 eV off, against 1.03 eV for predicting no change, but among the metal oxides alone it was hardly better than predicting no change. Barriers for electrons failed the same check (1.6 eV off, no better than no change), and oxynitrides, the interface's own dipole and the other properties are unchecked.", "properties": {"barrier for holes": {"bar": "missed, with an error in a change of 0.63 eV, where 0.5 was allowed and predicting no change gives 1.03", "least_change_taken_as_resolved": "0.65 eV"}}, "failed": {"barrier for electrons": "an error in a change of 1.63 eV, against a bar of 0.50 and 1.60 for predicting no change"}}, "known_limit": "Against 12 measured cases on GaN and SiC, ten of this method's conduction edges were within about 0.8 eV, as often high as low. MgO's was about 3 eV too low, and that of an oxide of Al and Ti 1.5 eV too high. So a change in the barrier for electrons between insulators was no better than predicting none.", "caveats": ["By our own rule, a cell is partly crystallised if its cations' strongest Bragg peak is over half a perfect crystal's. Glassy ones have 0.15 to 0.4 of it, and some lie between.", "The hybrid's gaps of these glasses can miss those of real films by about 2 eV either way. Silica's is 9.9 eV against a measured 8.9 (Afanas'ev and Stesmans, 2000), and MgO's barriers on GaN are 2.3 eV for holes and 0.1 for electrons, against a measured 1.2 and 2.8 (Supardan and colleagues, 2019)."], "quench_ps": 14.1, "partly_crystallised": false, "strongest_bragg_peak_of_the_cations": 0.237, "barriers_ev": {"electrons": 0.216, "holes": 2.64}, "r2scan_gap_at_one_k_point_ev": 2.475, "largest_force_left_ev_angstrom": 0.149, "structure_from_learned_potential": {"lattice_angstrom": [[9.228, 5.328, 0.0], [-9.228, 5.328, 0.0], [0.0, 0.0, 47.76]], "sites_fractional": [["Si", 1.0, 0.5051, 0.5754], ["Si", 0.1629, 0.8322, 0.571], ["Si", 0.9961, 0.9996, 0.5746], ["Si", 0.1671, 0.3356, 0.5737], ["Si", 0.3346, 0.669, 0.5758], ["Si", 0.3309, 0.168, 0.571], ["Si", 0.4962, 0.4989, 0.5733], ["Si", 0.6713, 0.8381, 0.5734], ["Si", 0.4989, 0.9998, 0.5729], ["Si", 0.6647, 0.3336, 0.5759], ["Si", 0.8301, 0.6654, 0.5735], ["Si", 0.8334, 0.1685, 0.5738], ["C", 0.1666, 0.6671, 0.5608], ["C", 0.3312, 0.0, 0.5599], ["C", 0.1635, 0.1668, 0.5604], ["C", 0.3322, 0.5017, 0.5605], ["C", 0.5009, 0.8346, 0.5609], ["C", 0.4998, 0.3337, 0.5604], ["C", 0.6643, 0.666, 0.5611], ["C", 0.8351, 0.004, 0.5598], ["C", 0.6658, 0.1681, 0.5613], ["C", 0.8316, 0.499, 0.5612], ["C", 0.9966, 0.8333, 0.5603], ["C", 0.0004, 0.3378, 0.562], ["Si", 0.1665, 0.666, 0.5212], ["Si", 0.3331, 0.9999, 0.5204], ["Si", 0.1656, 0.1667, 0.5209], ["Si", 0.3331, 0.5005, 0.5212], ["Si", 0.5002, 0.8334, 0.5213], ["Si", 0.5005, 0.3337, 0.5209], ["Si", 0.666, 0.6663, 0.5212], ["Si", 0.8337, 0.0009, 0.5209], ["Si", 0.6667, 0.167, 0.5214], ["Si", 0.833, 0.4994, 0.5215], ["Si", 0.9989, 0.8332, 0.5208], ["Si", 0.0001, 0.3345, 0.5216], ["C", 0.1667, 0.5, 0.508], ["C", 0.3333, 0.8333, 0.508], ["C", 0.1667, 1.0, 0.508], ["C", 0.3333, 0.3333, 0.508], ["C", 0.5, 0.6667, 0.508], ["C", 0.5, 0.1667, 0.508], ["C", 0.6667, 0.5, 0.508], ["C", 0.8333, 0.8333, 0.508], ["C", 0.6667, 1.0, 0.508], ["C", 0.8333, 0.3333, 0.508], ["C", 0.0, 0.6667, 0.508], ["C", 0.0, 0.1667, 0.508], ["Si", 0.1667, 0.5, 0.4683], ["Si", 0.3333, 0.8333, 0.4683], ["Si", 0.1667, 1.0, 0.4683], ["Si", 0.3333, 0.3333, 0.4683], ["Si", 0.5, 0.6667, 0.4683], ["Si", 0.5, 0.1667, 0.4683], ["Si", 0.6667, 0.5, 0.4683], ["Si", 0.8333, 0.8333, 0.4683], ["Si", 0.6667, 1.0, 0.4683], ["Si", 0.8333, 0.3333, 0.4683], ["Si", 0.0, 0.6667, 0.4683], ["Si", 0.0, 0.1667, 0.4683], ["C", 0.1667, 0.6667, 0.4551], ["C", 0.3333, 0.0, 0.4551], ["C", 0.1667, 0.1667, 0.4551], ["C", 0.3333, 0.5, 0.4551], ["C", 0.5, 0.8333, 0.4551], ["C", 0.5, 0.3333, 0.4551], ["C", 0.6667, 0.6667, 0.4551], ["C", 0.8333, 0.0, 0.4551], ["C", 0.6667, 0.1667, 0.4551], ["C", 0.8333, 0.5, 0.4551], ["C", 0.0, 0.8333, 0.4551], ["C", 0.0, 0.3333, 0.4551], ["Si", 0.1667, 0.6667, 0.4156], ["Si", 0.3333, 0.0, 0.4156], ["Si", 0.1667, 0.1667, 0.4156], ["Si", 0.3333, 0.5, 0.4156], ["Si", 0.5, 0.8333, 0.4156], ["Si", 0.5, 0.3333, 0.4156], ["Si", 0.6667, 0.6667, 0.4156], ["Si", 0.8333, 0.0, 0.4156], ["Si", 0.6667, 0.1667, 0.4156], ["Si", 0.8333, 0.5, 0.4156], ["Si", 0.0, 0.8333, 0.4156], ["Si", 0.0, 0.3333, 0.4156], ["C", 1.0, 0.5, 0.4026], ["C", 0.1667, 0.8333, 0.4026], ["C", 0.0, 0.0, 0.4026], ["C", 0.1667, 0.3333, 0.4026], ["C", 0.3333, 0.6667, 0.4026], ["C", 0.3333, 0.1667, 0.4026], ["C", 0.5, 0.5, 0.4026], ["C", 0.6667, 0.8333, 0.4026], ["C", 0.5, 1.0, 0.4026], ["C", 0.6667, 0.3333, 0.4026], ["C", 0.8333, 0.6667, 0.4026], ["C", 0.8333, 0.1667, 0.4026], ["Si", 1.0, 0.5, 0.3629], ["Si", 0.1667, 0.8333, 0.3629], ["Si", 0.0, 0.0, 0.3629], ["Si", 0.1667, 0.3333, 0.3629], ["Si", 0.3333, 0.6667, 0.3629], ["Si", 0.3333, 0.1667, 0.3629], ["Si", 0.5, 0.5, 0.3629], ["Si", 0.6667, 0.8333, 0.3629], ["Si", 0.5, 1.0, 0.3629], ["Si", 0.6667, 0.3333, 0.3629], ["Si", 0.8333, 0.6667, 0.3629], ["Si", 0.8333, 0.1667, 0.3629], ["C", 0.1667, 0.6667, 0.3497], ["C", 0.3333, 0.0, 0.3497], ["C", 0.1667, 0.1667, 0.3497], ["C", 0.3333, 0.5, 0.3497], ["C", 0.5, 0.8333, 0.3497], ["C", 0.5, 0.3333, 0.3497], ["C", 0.6667, 0.6667, 0.3497], ["C", 0.8333, 0.0, 0.3497], ["C", 0.6667, 0.1667, 0.3497], ["C", 0.8333, 0.5, 0.3497], ["C", 0.0, 0.8333, 0.3497], ["C", 0.0, 0.3333, 0.3497], ["H", 0.1667, 0.6667, 0.3273], ["H", 0.3333, 0.0, 0.3273], ["H", 0.1667, 0.1667, 0.3273], ["H", 0.3333, 0.5, 0.3273], ["H", 0.5, 0.8333, 0.3273], ["H", 0.5, 0.3333, 0.3273], ["H", 0.6667, 0.6667, 0.3273], ["H", 0.8333, 0.0, 0.3273], ["H", 0.6667, 0.1667, 0.3273], ["H", 0.8333, 0.5, 0.3273], ["H", 0.0, 0.8333, 0.3273], ["H", 0.0, 0.3333, 0.3273], ["Si", 0.0011, 0.504, 0.9974], ["Si", 0.1691, 0.8372, 0.0026], ["Si", 0.0045, 0.0076, 0.0017], ["Si", 0.1693, 0.3396, 0.9982], ["Si", 0.3379, 0.6726, 0.001], ["Si", 0.3376, 0.1705, 0.0007], ["Si", 0.5057, 0.5053, 0.9989], ["Si", 0.6738, 0.8411, 0.9985], ["Si", 0.503, 0.0039, 0.0008], ["Si", 0.6676, 0.336, 0.9995], ["Si", 0.8387, 0.6735, 0.9993], ["Si", 0.8366, 0.1738, 0.998], ["C", 0.1678, 0.669, 0.0132], ["C", 0.3366, 0.0032, 0.0139], ["C", 0.1721, 0.1738, 0.0129], ["C", 0.3373, 0.5047, 0.0124], ["C", 0.5054, 0.839, 0.0129], ["C", 0.5028, 0.3373, 0.0133], ["C", 0.6716, 0.6725, 0.0122], ["C", 0.837, 0.0068, 0.013], ["C", 0.6681, 0.17, 0.0127], ["C", 0.8346, 0.5036, 0.0118], ["C", 0.003, 0.8379, 0.014], ["C", 0.0029, 0.3392, 0.0121], ["Si", 0.1662, 0.666, 0.0528], ["Si", 0.3342, 0.0007, 0.0534], ["Si", 0.1677, 0.1686, 0.0526], ["Si", 0.3338, 0.5005, 0.0523], ["Si", 0.5014, 0.8345, 0.0527], ["Si", 0.5006, 0.3343, 0.0527], ["Si", 0.6676, 0.6677, 0.0521], ["Si", 0.8337, 0.0013, 0.0524], ["Si", 0.667, 0.1672, 0.0525], ["Si", 0.8334, 0.5003, 0.0521], ["Si", 0.9999, 0.8336, 0.0532], ["Si", 0.0005, 0.3344, 0.0518], ["C", 0.1667, 0.5, 0.0658], ["C", 0.3333, 0.8333, 0.0658], ["C", 0.1667, 1.0, 0.0658], ["C", 0.3333, 0.3333, 0.0658], ["C", 0.5, 0.6667, 0.0658], ["C", 0.5, 0.1667, 0.0658], ["C", 0.6667, 0.5, 0.0658], ["C", 0.8333, 0.8333, 0.0658], ["C", 0.6667, 1.0, 0.0658], ["C", 0.8333, 0.3333, 0.0658], ["C", 0.0, 0.6667, 0.0658], ["C", 0.0, 0.1667, 0.0658], ["Si", 0.1667, 0.5, 0.1054], ["Si", 0.3333, 0.8333, 0.1054], ["Si", 0.1667, 1.0, 0.1054], ["Si", 0.3333, 0.3333, 0.1054], ["Si", 0.5, 0.6667, 0.1054], ["Si", 0.5, 0.1667, 0.1054], ["Si", 0.6667, 0.5, 0.1054], ["Si", 0.8333, 0.8333, 0.1054], ["Si", 0.6667, 1.0, 0.1054], ["Si", 0.8333, 0.3333, 0.1054], ["Si", 0.0, 0.6667, 0.1054], ["Si", 0.0, 0.1667, 0.1054], ["C", 0.1667, 0.6667, 0.1186], ["C", 0.3333, 0.0, 0.1186], ["C", 0.1667, 0.1667, 0.1186], ["C", 0.3333, 0.5, 0.1186], ["C", 0.5, 0.8333, 0.1186], ["C", 0.5, 0.3333, 0.1186], ["C", 0.6667, 0.6667, 0.1186], ["C", 0.8333, 0.0, 0.1186], ["C", 0.6667, 0.1667, 0.1186], ["C", 0.8333, 0.5, 0.1186], ["C", 0.0, 0.8333, 0.1186], ["C", 0.0, 0.3333, 0.1186], ["Si", 0.1667, 0.6667, 0.1582], ["Si", 0.3333, 0.0, 0.1582], ["Si", 0.1667, 0.1667, 0.1582], ["Si", 0.3333, 0.5, 0.1582], ["Si", 0.5, 0.8333, 0.1582], ["Si", 0.5, 0.3333, 0.1582], ["Si", 0.6667, 0.6667, 0.1582], ["Si", 0.8333, 0.0, 0.1582], ["Si", 0.6667, 0.1667, 0.1582], ["Si", 0.8333, 0.5, 0.1582], ["Si", 0.0, 0.8333, 0.1582], ["Si", 0.0, 0.3333, 0.1582], ["C", 1.0, 0.5, 0.1712], ["C", 0.1667, 0.8333, 0.1712], ["C", 0.0, 0.0, 0.1712], ["C", 0.1667, 0.3333, 0.1712], ["C", 0.3333, 0.6667, 0.1712], ["C", 0.3333, 0.1667, 0.1712], ["C", 0.5, 0.5, 0.1712], ["C", 0.6667, 0.8333, 0.1712], ["C", 0.5, 1.0, 0.1712], ["C", 0.6667, 0.3333, 0.1712], ["C", 0.8333, 0.6667, 0.1712], ["C", 0.8333, 0.1667, 0.1712], ["Si", 1.0, 0.5, 0.2109], ["Si", 0.1667, 0.8333, 0.2109], ["Si", 0.0, 0.0, 0.2109], ["Si", 0.1667, 0.3333, 0.2109], ["Si", 0.3333, 0.6667, 0.2109], ["Si", 0.3333, 0.1667, 0.2109], ["Si", 0.5, 0.5, 0.2109], ["Si", 0.6667, 0.8333, 0.2109], ["Si", 0.5, 1.0, 0.2109], ["Si", 0.6667, 0.3333, 0.2109], ["Si", 0.8333, 0.6667, 0.2109], ["Si", 0.8333, 0.1667, 0.2109], ["C", 0.1667, 0.6667, 0.2241], ["C", 0.3333, 0.0, 0.2241], ["C", 0.1667, 0.1667, 0.2241], ["C", 0.3333, 0.5, 0.2241], ["C", 0.5, 0.8333, 0.2241], ["C", 0.5, 0.3333, 0.2241], ["C", 0.6667, 0.6667, 0.2241], ["C", 0.8333, 0.0, 0.2241], ["C", 0.6667, 0.1667, 0.2241], ["C", 0.8333, 0.5, 0.2241], ["C", 0.0, 0.8333, 0.2241], ["C", 0.0, 0.3333, 0.2241], ["H", 0.1667, 0.6667, 0.2465], ["H", 0.3333, 0.0, 0.2465], ["H", 0.1667, 0.1667, 0.2465], ["H", 0.3333, 0.5, 0.2465], ["H", 0.5, 0.8333, 0.2465], ["H", 0.5, 0.3333, 0.2465], ["H", 0.6667, 0.6667, 0.2465], ["H", 0.8333, 0.0, 0.2465], ["H", 0.6667, 0.1667, 0.2465], ["H", 0.8333, 0.5, 0.2465], ["H", 0.0, 0.8333, 0.2465], ["H", 0.0, 0.3333, 0.2465], ["O", 0.8393, 0.6634, 0.6079], ["Ca", 0.3834, 0.4963, 0.691], ["O", 0.0197, 0.9019, 0.9177], ["O", 0.2218, 0.5638, 0.6765], ["O", 0.8301, 0.1762, 0.9647], ["O", 0.2625, 0.466, 0.8007], ["Al", 0.3264, 0.3224, 0.6227], ["O", 0.8471, 0.4406, 0.8867], ["O", 0.9263, 0.8174, 0.8608], ["O", 0.0128, 0.0017, 0.9675], ["Al", 0.9787, 0.4191, 0.8698], ["O", 0.751, 0.8857, 0.8992], ["Ca", 0.347, 0.1613, 0.8742], ["O", 0.684, 0.6995, 0.7461], ["O", 0.029, 0.2996, 0.7443], ["Al", 0.2136, 0.9384, 0.7297], ["Al", 0.8454, 0.0222, 0.6271], ["O", 0.4764, 0.0027, 0.6073], ["Al", 0.022, 0.8571, 0.952], ["Ca", 0.7623, 0.653, 0.7928], ["Ca", 0.1785, 0.525, 0.936], ["O", 0.6733, 0.4205, 0.6844], ["O", 0.8824, 0.922, 0.7086], ["O", 0.1606, 0.8385, 0.6067], ["O", 0.1289, 0.4663, 0.8903], ["O", 0.0061, 0.5291, 0.6102], ["O", 0.1798, 0.3326, 0.6082], ["O", 0.6972, 0.9794, 0.6511], ["O", 0.9962, 0.8069, 0.8029], ["Al", 0.5781, 0.062, 0.723], ["Ca", 0.6695, 0.1898, 0.8766], ["O", 0.1735, 0.8465, 0.9668], ["O", 0.6594, 0.3322, 0.6099], ["O", 0.2331, 0.9481, 0.8499], ["Ca", 0.2783, 0.7516, 0.7625], ["Ca", 0.1242, 0.1611, 0.7314], ["Ca", 0.468, 0.2211, 0.7579], ["Al", 0.8711, 0.817, 0.8955], ["Al", 0.7334, 0.3109, 0.6982], ["O", 0.9827, 0.1303, 0.6543], ["O", 0.3524, 0.1659, 0.9662], ["O", 0.0817, 0.5383, 0.8379], ["Al", 0.9985, 0.6842, 0.6234], ["O", 0.4808, 0.0024, 0.9642], ["Ca", 0.4147, 0.2047, 0.6868], ["O", 0.3401, 0.6949, 0.9669], ["O", 0.5431, 0.4059, 0.7892], ["Ca", 0.5971, 0.6792, 0.9313], ["Al", 0.2671, 0.6061, 0.823], ["Ca", 0.8161, 0.4988, 0.9331], ["O", 0.5449, 0.2876, 0.8443], ["Al", 0.1271, 0.4289, 0.7717], ["Ca", 0.436, 0.4438, 0.8284], ["Ca", 0.6511, 0.1519, 0.6384], ["Ca", 0.29, 0.7932, 0.8743], ["O", 0.7529, 0.6338, 0.9048], ["Al", 0.7807, 0.8878, 0.7398], ["O", 0.8964, 0.3358, 0.6853], ["Al", 0.2915, 0.4766, 0.8804], ["O", 0.5127, 0.5035, 0.9651], ["O", 0.3493, 0.3253, 0.6579], ["Al", 0.319, 0.9987, 0.62], ["Ca", 0.6214, 0.8172, 0.8579], ["O", 0.9717, 0.3171, 0.7983], ["Al", 0.9682, 0.4773, 0.8071], ["Ca", 0.2124, 0.7736, 0.6767], ["Ca", 0.3427, 0.3328, 0.939], ["Ca", 0.8048, 0.1735, 0.7684], ["Ca", 0.06, 0.3808, 0.6458], ["O", 0.2743, 0.5531, 0.746], ["O", 0.5997, 0.1245, 0.6879], ["O", 0.3797, 0.3329, 0.7273], ["Ca", 0.5244, 0.7535, 0.6396], ["O", 0.8659, 0.6949, 0.9647], ["O", 0.6964, 0.8534, 0.6068], ["O", 0.5962, 0.1715, 0.7927], ["O", 0.5212, 0.9624, 0.8611], ["Ca", 0.0791, 0.4995, 0.7161], ["O", 0.8363, 0.1669, 0.6083], ["Al", 0.5044, 0.1713, 0.9489], ["O", 0.3394, 0.6728, 0.6091], ["O", 0.6427, 0.6457, 0.8314], ["Ca", 0.7685, 0.6712, 0.6992], ["O", 0.4029, 0.9929, 0.7356], ["O", 0.9975, 0.7288, 0.658], ["O", 0.1765, 0.3452, 0.9641], ["O", 0.9042, 0.9826, 0.7674], ["O", 0.1445, 0.7551, 0.7225], ["O", 0.0686, 0.5622, 0.7769], ["O", 0.4817, 0.4775, 0.6078], ["O", 0.2772, 0.7758, 0.9183], ["Ca", 0.07, 0.983, 0.6635], ["Ca", 0.8556, 0.029, 0.9384], ["Al", 0.0434, 0.9706, 0.7853], ["O", 0.3234, 0.1617, 0.6067], ["Ca", 0.4335, 0.9965, 0.8224], ["O", 0.4915, 0.1954, 0.9134], ["O", 0.8868, 0.2407, 0.8585], ["O", 0.0004, 0.5142, 0.9634], ["O", 0.9844, 0.9956, 0.6086], ["O", 0.3459, 0.7734, 0.8072], ["Ca", 0.7613, 0.5609, 0.8606], ["Al", 0.6261, 0.327, 0.8106], ["Al", 0.3251, 0.8366, 0.9511], ["O", 0.3647, 0.6158, 0.854], ["O", 0.3851, 0.518, 0.9114], ["O", 0.6793, 0.982, 0.7339], ["O", 0.5954, 0.6404, 0.6702], ["O", 0.8058, 0.4724, 0.8139], ["O", 0.0938, 0.0659, 0.8175], ["Al", 0.0629, 0.9025, 0.836], ["O", 0.6549, 0.3209, 0.9647], ["O", 0.1853, 0.0172, 0.7607], ["Ca", 0.6543, 0.5073, 0.6408], ["O", 0.6801, 0.8489, 0.9647], ["Ca", 0.0602, 0.2396, 0.8335], ["Ca", 0.8242, 0.081, 0.6884], ["Ca", 0.4537, 0.5193, 0.7588], ["O", 0.3126, 0.9998, 0.6552], ["O", 0.6851, 0.2499, 0.7342], ["O", 0.2699, 0.32, 0.8635], ["O", 0.1966, 0.0375, 0.7031]]}, "structure_after_r2scan": {"lattice_angstrom": [[9.228, 5.328, 0.0], [-9.228, 5.328, 0.0], [0.0, 0.0, 47.76]], "sites_fractional": [["Si", 0.9989, 0.5006, 0.5749], ["Si", 0.1611, 0.828, 0.571], ["Si", 0.9952, 0.9958, 0.5745], ["Si", 0.1663, 0.332, 0.5741], ["Si", 0.3333, 0.6656, 0.5759], ["Si", 0.3298, 0.1642, 0.5713], ["Si", 0.4948, 0.4948, 0.5739], ["Si", 0.6702, 0.8345, 0.5733], ["Si", 0.4974, 0.9961, 0.5731], ["Si", 0.6641, 0.3297, 0.5761], ["Si", 0.8287, 0.6616, 0.5735], ["Si", 0.8322, 0.1644, 0.5743], ["C", 0.166, 0.6642, 0.5608], ["C", 0.3299, 0.997, 0.5601], ["C", 0.1631, 0.1639, 0.5606], ["C", 0.3313, 0.4985, 0.5609], ["C", 0.5001, 0.8319, 0.5611], ["C", 0.4987, 0.3305, 0.5608], ["C", 0.6627, 0.6621, 0.5613], ["C", 0.8339, 0.0011, 0.5599], ["C", 0.6652, 0.1648, 0.5616], ["C", 0.8304, 0.4957, 0.5612], ["C", 0.9953, 0.8301, 0.5603], ["C", 0.9992, 0.3334, 0.5623], ["Si", 0.1664, 0.6653, 0.5212], ["Si", 0.3327, 0.9992, 0.5204], ["Si", 0.1655, 0.166, 0.521], ["Si", 0.333, 0.4998, 0.5214], ["Si", 0.5, 0.8326, 0.5214], ["Si", 0.5002, 0.333, 0.5211], ["Si", 0.6655, 0.6652, 0.5213], ["Si", 0.8336, 0.0003, 0.521], ["Si", 0.6666, 0.1661, 0.5216], ["Si", 0.8325, 0.4985, 0.5215], ["Si", 0.9985, 0.8325, 0.5208], ["Si", 0.9999, 0.3335, 0.5216], ["C", 0.1667, 0.5, 0.508], ["C", 0.3333, 0.8333, 0.508], ["C", 0.1667, 1.0, 0.508], ["C", 0.3333, 0.3333, 0.508], ["C", 0.5, 0.6667, 0.508], ["C", 0.5, 0.1667, 0.508], ["C", 0.6667, 0.5, 0.508], ["C", 0.8333, 0.8333, 0.508], ["C", 0.6667, 1.0, 0.508], ["C", 0.8333, 0.3333, 0.508], ["C", 0.0, 0.6667, 0.508], ["C", 0.0, 0.1667, 0.508], ["Si", 0.1667, 0.5, 0.4683], ["Si", 0.3333, 0.8333, 0.4683], ["Si", 0.1667, 1.0, 0.4683], ["Si", 0.3333, 0.3333, 0.4683], ["Si", 0.5, 0.6667, 0.4683], ["Si", 0.5, 0.1667, 0.4683], ["Si", 0.6667, 0.5, 0.4683], ["Si", 0.8333, 0.8333, 0.4683], ["Si", 0.6667, 1.0, 0.4683], ["Si", 0.8333, 0.3333, 0.4683], ["Si", 0.0, 0.6667, 0.4683], ["Si", 0.0, 0.1667, 0.4683], ["C", 0.1667, 0.6667, 0.4551], ["C", 0.3333, 0.0, 0.4551], ["C", 0.1667, 0.1667, 0.4551], ["C", 0.3333, 0.5, 0.4551], ["C", 0.5, 0.8333, 0.4551], ["C", 0.5, 0.3333, 0.4551], ["C", 0.6667, 0.6667, 0.4551], ["C", 0.8333, 0.0, 0.4551], ["C", 0.6667, 0.1667, 0.4551], ["C", 0.8333, 0.5, 0.4551], ["C", 0.0, 0.8333, 0.4551], ["C", 0.0, 0.3333, 0.4551], ["Si", 0.1667, 0.6667, 0.4156], ["Si", 0.3333, 0.0, 0.4156], ["Si", 0.1667, 0.1667, 0.4156], ["Si", 0.3333, 0.5, 0.4156], ["Si", 0.5, 0.8333, 0.4156], ["Si", 0.5, 0.3333, 0.4156], ["Si", 0.6667, 0.6667, 0.4156], ["Si", 0.8333, 0.0, 0.4156], ["Si", 0.6667, 0.1667, 0.4156], ["Si", 0.8333, 0.5, 0.4156], ["Si", 0.0, 0.8333, 0.4156], ["Si", 0.0, 0.3333, 0.4156], ["C", 1.0, 0.5, 0.4026], ["C", 0.1667, 0.8333, 0.4026], ["C", 0.0, 0.0, 0.4026], ["C", 0.1667, 0.3333, 0.4026], ["C", 0.3333, 0.6667, 0.4026], ["C", 0.3333, 0.1667, 0.4026], ["C", 0.5, 0.5, 0.4026], ["C", 0.6667, 0.8333, 0.4026], ["C", 0.5, 1.0, 0.4026], ["C", 0.6667, 0.3333, 0.4026], ["C", 0.8333, 0.6667, 0.4026], ["C", 0.8333, 0.1667, 0.4026], ["Si", 1.0, 0.5, 0.3629], ["Si", 0.1667, 0.8333, 0.3629], ["Si", 0.0, 0.0, 0.3629], ["Si", 0.1667, 0.3333, 0.3629], ["Si", 0.3333, 0.6667, 0.3629], ["Si", 0.3333, 0.1667, 0.3629], ["Si", 0.5, 0.5, 0.3629], ["Si", 0.6667, 0.8333, 0.3629], ["Si", 0.5, 1.0, 0.3629], ["Si", 0.6667, 0.3333, 0.3629], ["Si", 0.8333, 0.6667, 0.3629], ["Si", 0.8333, 0.1667, 0.3629], ["C", 0.1667, 0.6667, 0.3497], ["C", 0.3333, 0.0, 0.3497], ["C", 0.1667, 0.1667, 0.3497], ["C", 0.3333, 0.5, 0.3497], ["C", 0.5, 0.8333, 0.3497], ["C", 0.5, 0.3333, 0.3497], ["C", 0.6667, 0.6667, 0.3497], ["C", 0.8333, 0.0, 0.3497], ["C", 0.6667, 0.1667, 0.3497], ["C", 0.8333, 0.5, 0.3497], ["C", 0.0, 0.8333, 0.3497], ["C", 0.0, 0.3333, 0.3497], ["H", 0.1667, 0.6667, 0.3273], ["H", 0.3333, 0.0, 0.3273], ["H", 0.1667, 0.1667, 0.3273], ["H", 0.3333, 0.5, 0.3273], ["H", 0.5, 0.8333, 0.3273], ["H", 0.5, 0.3333, 0.3273], ["H", 0.6667, 0.6667, 0.3273], ["H", 0.8333, 0.0, 0.3273], ["H", 0.6667, 0.1667, 0.3273], ["H", 0.8333, 0.5, 0.3273], ["H", 0.0, 0.8333, 0.3273], ["H", 0.0, 0.3333, 0.3273], ["Si", 0.9995, 0.5002, 0.9979], ["Si", 0.1672, 0.8336, 0.0027], ["Si", 0.0021, 0.0031, 0.0014], ["Si", 0.1669, 0.3351, 0.9987], ["Si", 0.3354, 0.6686, 0.0014], ["Si", 0.3352, 0.1661, 0.001], ["Si", 0.5028, 0.5007, 0.9994], ["Si", 0.6705, 0.8358, 0.9987], ["Si", 0.5004, 0.9991, 0.0011], ["Si", 0.6645, 0.3311, 0.9997], ["Si", 0.8358, 0.6686, 0.9995], ["Si", 0.8341, 0.1692, 0.998], ["C", 0.166, 0.6661, 0.0134], ["C", 0.3346, 0.9996, 0.0141], ["C", 0.1695, 0.1693, 0.0129], ["C", 0.3352, 0.5013, 0.0127], ["C", 0.5035, 0.8353, 0.0131], ["C", 0.5009, 0.3336, 0.0134], ["C", 0.6693, 0.6684, 0.0123], ["C", 0.8351, 0.0028, 0.0128], ["C", 0.6664, 0.1663, 0.0126], ["C", 0.8323, 0.4996, 0.0118], ["C", 0.0011, 0.8344, 0.0139], ["C", 0.0007, 0.3352, 0.0122], ["Si", 0.1657, 0.6654, 0.0528], ["Si", 0.3336, 0.9998, 0.0533], ["Si", 0.1671, 0.1675, 0.0525], ["Si", 0.3332, 0.4997, 0.0523], ["Si", 0.5011, 0.8338, 0.0527], ["Si", 0.5, 0.3333, 0.0526], ["Si", 0.667, 0.6667, 0.0521], ["Si", 0.8333, 0.0004, 0.0523], ["Si", 0.6665, 0.1661, 0.0524], ["Si", 0.8326, 0.4992, 0.052], ["Si", 0.9995, 0.8328, 0.0531], ["Si", 0.9999, 0.3333, 0.0518], ["C", 0.1667, 0.5, 0.0658], ["C", 0.3333, 0.8333, 0.0658], ["C", 0.1667, 1.0, 0.0658], ["C", 0.3333, 0.3333, 0.0658], ["C", 0.5, 0.6667, 0.0658], ["C", 0.5, 0.1667, 0.0658], ["C", 0.6667, 0.5, 0.0658], ["C", 0.8333, 0.8333, 0.0658], ["C", 0.6667, 1.0, 0.0658], ["C", 0.8333, 0.3333, 0.0658], ["C", 0.0, 0.6667, 0.0658], ["C", 0.0, 0.1667, 0.0658], ["Si", 0.1667, 0.5, 0.1054], ["Si", 0.3333, 0.8333, 0.1054], ["Si", 0.1667, 1.0, 0.1054], ["Si", 0.3333, 0.3333, 0.1054], ["Si", 0.5, 0.6667, 0.1054], ["Si", 0.5, 0.1667, 0.1054], ["Si", 0.6667, 0.5, 0.1054], ["Si", 0.8333, 0.8333, 0.1054], ["Si", 0.6667, 1.0, 0.1054], ["Si", 0.8333, 0.3333, 0.1054], ["Si", 0.0, 0.6667, 0.1054], ["Si", 0.0, 0.1667, 0.1054], ["C", 0.1667, 0.6667, 0.1186], ["C", 0.3333, 0.0, 0.1186], ["C", 0.1667, 0.1667, 0.1186], ["C", 0.3333, 0.5, 0.1186], ["C", 0.5, 0.8333, 0.1186], ["C", 0.5, 0.3333, 0.1186], ["C", 0.6667, 0.6667, 0.1186], ["C", 0.8333, 0.0, 0.1186], ["C", 0.6667, 0.1667, 0.1186], ["C", 0.8333, 0.5, 0.1186], ["C", 0.0, 0.8333, 0.1186], ["C", 0.0, 0.3333, 0.1186], ["Si", 0.1667, 0.6667, 0.1582], ["Si", 0.3333, 0.0, 0.1582], ["Si", 0.1667, 0.1667, 0.1582], ["Si", 0.3333, 0.5, 0.1582], ["Si", 0.5, 0.8333, 0.1582], ["Si", 0.5, 0.3333, 0.1582], ["Si", 0.6667, 0.6667, 0.1582], ["Si", 0.8333, 0.0, 0.1582], ["Si", 0.6667, 0.1667, 0.1582], ["Si", 0.8333, 0.5, 0.1582], ["Si", 0.0, 0.8333, 0.1582], ["Si", 0.0, 0.3333, 0.1582], ["C", 1.0, 0.5, 0.1712], ["C", 0.1667, 0.8333, 0.1712], ["C", 0.0, 0.0, 0.1712], ["C", 0.1667, 0.3333, 0.1712], ["C", 0.3333, 0.6667, 0.1712], ["C", 0.3333, 0.1667, 0.1712], ["C", 0.5, 0.5, 0.1712], ["C", 0.6667, 0.8333, 0.1712], ["C", 0.5, 1.0, 0.1712], ["C", 0.6667, 0.3333, 0.1712], ["C", 0.8333, 0.6667, 0.1712], ["C", 0.8333, 0.1667, 0.1712], ["Si", 1.0, 0.5, 0.2109], ["Si", 0.1667, 0.8333, 0.2109], ["Si", 0.0, 0.0, 0.2109], ["Si", 0.1667, 0.3333, 0.2109], ["Si", 0.3333, 0.6667, 0.2109], ["Si", 0.3333, 0.1667, 0.2109], ["Si", 0.5, 0.5, 0.2109], ["Si", 0.6667, 0.8333, 0.2109], ["Si", 0.5, 1.0, 0.2109], ["Si", 0.6667, 0.3333, 0.2109], ["Si", 0.8333, 0.6667, 0.2109], ["Si", 0.8333, 0.1667, 0.2109], ["C", 0.1667, 0.6667, 0.2241], ["C", 0.3333, 0.0, 0.2241], ["C", 0.1667, 0.1667, 0.2241], ["C", 0.3333, 0.5, 0.2241], ["C", 0.5, 0.8333, 0.2241], ["C", 0.5, 0.3333, 0.2241], ["C", 0.6667, 0.6667, 0.2241], ["C", 0.8333, 0.0, 0.2241], ["C", 0.6667, 0.1667, 0.2241], ["C", 0.8333, 0.5, 0.2241], ["C", 0.0, 0.8333, 0.2241], ["C", 0.0, 0.3333, 0.2241], ["H", 0.1667, 0.6667, 0.2465], ["H", 0.3333, 0.0, 0.2465], ["H", 0.1667, 0.1667, 0.2465], ["H", 0.3333, 0.5, 0.2465], ["H", 0.5, 0.8333, 0.2465], ["H", 0.5, 0.3333, 0.2465], ["H", 0.6667, 0.6667, 0.2465], ["H", 0.8333, 0.0, 0.2465], ["H", 0.6667, 0.1667, 0.2465], ["H", 0.8333, 0.5, 0.2465], ["H", 0.0, 0.8333, 0.2465], ["H", 0.0, 0.3333, 0.2465], ["O", 0.8378, 0.657, 0.608], ["Ca", 0.3746, 0.4764, 0.6912], ["O", 0.0159, 0.8869, 0.9174], ["O", 0.2083, 0.5381, 0.6772], ["O", 0.8278, 0.1688, 0.9645], ["O", 0.2477, 0.4313, 0.8013], ["Al", 0.3231, 0.3145, 0.623], ["O", 0.8366, 0.414, 0.888], ["O", 0.9155, 0.7912, 0.8611], ["O", 0.0091, 0.9942, 0.9671], ["Al", 0.9678, 0.3905, 0.8715], ["O", 0.745, 0.8673, 0.8994], ["Ca", 0.3308, 0.1277, 0.8755], ["O", 0.6681, 0.6688, 0.747], ["O", 0.0141, 0.2684, 0.7447], ["Al", 0.1967, 0.9073, 0.7296], ["Al", 0.8413, 0.0113, 0.6271], ["O", 0.4735, 0.9966, 0.6075], ["Al", 0.0181, 0.8487, 0.9521], ["Ca", 0.747, 0.619, 0.794], ["Ca", 0.1758, 0.517, 0.937], ["O", 0.661, 0.3959, 0.6848], ["O", 0.8702, 0.8959, 0.7103], ["O", 0.1565, 0.832, 0.6067], ["O", 0.1207, 0.4466, 0.8917], ["O", 0.0039, 0.5209, 0.6098], ["O", 0.1774, 0.3258, 0.6087], ["O", 0.6902, 0.9644, 0.6509], ["O", 0.9811, 0.7754, 0.8034], ["Al", 0.5623, 0.0331, 0.7233], ["Ca", 0.6558, 0.1605, 0.878], ["O", 0.1707, 0.8407, 0.9668], ["O", 0.6585, 0.3245, 0.6103], ["O", 0.2208, 0.9159, 0.8501], ["Ca", 0.2601, 0.7193, 0.7629], ["Ca", 0.1067, 0.1279, 0.7311], ["Ca", 0.4532, 0.1894, 0.7583], ["Al", 0.8648, 0.7983, 0.8958], ["Al", 0.7178, 0.2831, 0.6985], ["O", 0.9738, 0.1104, 0.6556], ["O", 0.3497, 0.1598, 0.9665], ["O", 0.069, 0.5034, 0.8387], ["Al", 0.9967, 0.6746, 0.6229], ["O", 0.4765, 0.9941, 0.9645], ["Ca", 0.401, 0.1824, 0.6869], ["O", 0.336, 0.6883, 0.9672], ["O", 0.5281, 0.3727, 0.7903], ["Ca", 0.5944, 0.6672, 0.9323], ["Al", 0.2539, 0.5733, 0.8232], ["Ca", 0.8156, 0.4864, 0.9343], ["O", 0.5283, 0.2499, 0.845], ["Al", 0.1119, 0.3965, 0.7722], ["Ca", 0.4219, 0.4098, 0.8298], ["Ca", 0.6475, 0.1404, 0.6384], ["Ca", 0.2784, 0.7624, 0.8746], ["O", 0.7479, 0.616, 0.9057], ["Al", 0.7639, 0.8582, 0.741], ["O", 0.881, 0.308, 0.6856], ["Al", 0.2809, 0.4523, 0.8814], ["O", 0.5066, 0.4949, 0.9655], ["O", 0.3417, 0.3094, 0.6583], ["Al", 0.3155, 0.9906, 0.6199], ["Ca", 0.6085, 0.785, 0.8592], ["O", 0.9561, 0.2829, 0.799], ["Al", 0.9528, 0.4428, 0.8082], ["Ca", 0.205, 0.7518, 0.6766], ["Ca", 0.337, 0.324, 0.9398], ["Ca", 0.7897, 0.1432, 0.7687], ["Ca", 0.0463, 0.3592, 0.6453], ["O", 0.2586, 0.5216, 0.7466], ["O", 0.584, 0.0971, 0.6883], ["O", 0.364, 0.3022, 0.728], ["Ca", 0.5227, 0.7373, 0.6388], ["O", 0.862, 0.6878, 0.9648], ["O", 0.6954, 0.8453, 0.6068], ["O", 0.5826, 0.1396, 0.7932], ["O", 0.5103, 0.9321, 0.8617], ["Ca", 0.0645, 0.4698, 0.716], ["O", 0.835, 0.1597, 0.609], ["Al", 0.4997, 0.1619, 0.9493], ["O", 0.3381, 0.6685, 0.6093], ["O", 0.6289, 0.6117, 0.8328], ["Ca", 0.7557, 0.6448, 0.7007], ["O", 0.3862, 0.9626, 0.7357], ["O", 0.9923, 0.7089, 0.6579], ["O", 0.1739, 0.3391, 0.9646], ["O", 0.8841, 0.9515, 0.7691], ["O", 0.1275, 0.7236, 0.7225], ["O", 0.0546, 0.5298, 0.7783], ["O", 0.4793, 0.4719, 0.6087], ["O", 0.2721, 0.7642, 0.9185], ["Ca", 0.062, 0.9612, 0.6624], ["Ca", 0.849, 0.0183, 0.9385], ["Al", 0.0261, 0.9389, 0.7858], ["O", 0.3211, 0.155, 0.6071], ["Ca", 0.4213, 0.9646, 0.823], ["O", 0.4839, 0.1743, 0.9135], ["O", 0.877, 0.2108, 0.8611], ["O", 0.9997, 0.5093, 0.964], ["O", 0.9829, 0.9902, 0.6086], ["O", 0.332, 0.7407, 0.8074], ["Ca", 0.752, 0.5349, 0.8622], ["Al", 0.6114, 0.2934, 0.8116], ["Al", 0.3209, 0.8285, 0.9512], ["O", 0.3525, 0.5855, 0.8541], ["O", 0.3826, 0.5074, 0.9115], ["O", 0.6622, 0.9518, 0.7345], ["O", 0.5892, 0.6236, 0.6711], ["O", 0.7909, 0.4385, 0.8155], ["O", 0.0822, 0.0357, 0.8179], ["Al", 0.0514, 0.872, 0.8361], ["O", 0.6498, 0.3131, 0.9648], ["O", 0.1651, 0.9839, 0.7605], ["Ca", 0.6539, 0.4953, 0.6407], ["O", 0.6752, 0.8404, 0.9648], ["Ca", 0.046, 0.2083, 0.8346], ["Ca", 0.8106, 0.0535, 0.689], ["Ca", 0.4373, 0.4864, 0.7597], ["O", 0.3031, 0.9833, 0.6552], ["O", 0.6692, 0.2212, 0.7345], ["O", 0.257, 0.2916, 0.8658], ["O", 0.1826, 0.0078, 0.7029]]}, "definitions": "The barrier for holes is the channel's valence edge less the insulator's, and that for electrons is the insulator's conduction edge less the channel's. By our own rule, the glass's valence edge passes over one filled level for every 20 anions, which in oxides usually puts it 0.2 to 0.7 eV under the highest, and with nitrogen can put it further. Its conduction edge passes over up to as many empty levels that are spread over fewer than ten atoms.", "run_times": ["r²SCAN and HSE06 on the channel's crystal (8 atoms): 8 s on 16 vCPUs (Intel Xeon).", "melt, quench and vibrations of the glass with PET-MAD, 6 runs (121 atoms): 2,445 to 3,901 s each on 4 vCPUs (AMD EPYC).", "r²SCAN relaxation of the glass in the DFT code, 6 runs (121 atoms): 90 to 848 s each on 16 vCPUs (AMD EPYC).", "levels of the glass in the DFT code, once with HSE06 and twice with dielectric-dependent PBE0, 6 runs (121 atoms): 281 to 535 s each on 16 vCPUs (AMD EPYC, Intel Xeon).", "melt and quench of the insulator on the channel with PET-MAD, 10 runs (290 atoms): 707 to 3,096 s each on 16 vCPUs (AMD EPYC, Intel Xeon).", "r²SCAN relaxation of the stack in the DFT code, 10 runs (386 atoms): 170 to 411 s each on 16 vCPUs (AMD EPYC, Intel Xeon)."]}